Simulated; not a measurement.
{"formula": "HgCd3Se4", "space_group": "Pmn2_1", "property": "point defect", "of": {"defect": "Se on Hg's site"}, "method": {"name": "HSE06 supercell at one k-point, with the atoms held where r²SCAN+rVV10 left them after a search in PBEsol, and corrected for its size", "program": "VASP 6.6.1, with our DFT code for the band gap and the permittivities, and pydefect 0.10.1 for the correction"}, "notes": ["Charges from +4 to −2 were calculated, in a supercell of 48 atoms whose images lie 10.3 Å apart. There, at one mean-value k-point, away from Γ, VASP relaxed 29 defect structures with PBEsol, and then, with r²SCAN+rVV10, the best at each charge that the defect held. A relaxation stops, often at its first step in the second functional, once it is predicted to gain under 4 meV more in the first or 8 meV in the second, and that gain is counted. One that runs out of steps may have up to 50 meV left. The size correction (after Kumagai and Oba) uses a static permittivity of 11.6 to 12.4 by axis.", "Only the nearest neighbours are listed, so longer bonds may be left out.", "The remaining notes are on the crystal's structure and ground state.", "Without spin–orbit coupling, a narrow gap in r²SCAN+rVV10 of a compound of Sb, Te, Hg or Tl can be too wide as well as too narrow.", "With spin–orbit coupling a gap in r²SCAN+rVV10 is usually too narrow, so it needn't be nearer the real one than the gap without."], "caution": "Some of these results are doubtful; see the notes after them.", "values": {"host_band_gap_eV": 1.14, "stable_charges": [2, 1, 0], "transition_levels": [{"charges": "+2/+1", "above_valence_band_eV": 0.14, "below_conduction_band_eV": 1.0}, {"charges": "+1/0", "above_valence_band_eV": 0.32, "below_conduction_band_eV": 0.82}]}, "structure": {"cell": {"a": 8.643, "b": 7.488, "c": 7.061}, "sites": [["Hg", "2a", 0, 0.1661, 0], ["Cd", "2a", 0, 0.8335, 0.5008], ["Cd", "4b", 0.25, 0.6665, 0.0006], ["Se", "2a", 0, 0.1665, 0.6222], ["Se", "2a", 0, 0.8311, 0.1261], ["Se", "4b", 0.2485, 0.6658, 0.626]], "relaxed_in": "r²SCAN+rVV10", "starting_structure": "a calculated one from the Alexandria database"}, "ground_state": {"method": "r²SCAN+rVV10", "program": "our DFT code", "energy_above_hull_meV_per_atom": 11, "magnetic_order": "none"}, "notes_on_the_results": {"notes": ["VASP then ran HSE06 on five of the defect's structures and on the perfect cell, with the atoms held. Those are the states that were stable in r²SCAN or might become so, and the hybrid hasn't tested any other charge. The valence-band top is the perfect cell's highest level, moved by r²SCAN's step from its k-point to the true top, and the gap of 1.1 eV is HSE06's by our DFT code. These values leave out spin–orbit coupling, which narrows the ground state's gap by 0.11 eV.", "As the Fermi level rises through the gap, the defect's charge goes from +2 to +1, then 0. (+2/+1) lies 0.14 eV above the valence-band top and 1.00 eV below the conduction-band bottom. (+1/0) lies 0.32 eV above the valence-band top and 0.82 eV below the conduction-band bottom. No negative state was found to be stable in the gap (though the crossing (0/−1) lies only 0.46 eV inside the conduction band).", "Counting from the valence-band top, the study from r²SCAN+rVV10's energies, in the same gap, has (+2/+1) at 0.11 eV; (+1/0) at 0.31 eV.", "At a charge of +2, it has 4 Se at 2.51 to 2.66 Å, where Hg had 4 Se at 2.66 Å. At a charge of +1, with one unpaired electron and 83% of the atoms' spin on two Se, it has 4 Se at 2.55 to 3.07 Å, where Hg had 4 Se at 2.66 Å, and lies 0.5 Å off the site. At a charge of 0, it has 3 Se at 2.55 to 2.61 Å, where Hg had 4 Se at 2.66 Å (of which 1 Se is now 3.42 Å away), and lies 0.9 Å off the site.", "That near the valence-band top, and at so high a charge, (+2/+1) may not lie in the gap at all, given the error of the correction for the cell's size.", "The charge +1 is stable by only 0.09 eV, which is within this method's error, so it may not be stable at all.", "Another form of this crystal is 1 meV per atom lower, so this one may be unstable to a distortion that this supercell can't hold.", "The remaining notes are on the crystal's structure and ground state.", "The ground state's band edges weren't searched for again with spin–orbit coupling, so its gap with that may be too wide."], "on_the_method": {"known_error": "This sort of defect wasn't checked systematically, but donors' levels deeper than 0.1 eV were 0.3 eV from measured ones on average, and anion vacancies' 0.5 eV."}}, "run_times": {"this_property": ["Our DFT code, r²SCAN single point, 2 runs (16 atoms): 14 s (24 k-points) and 29 s (96 k-points) on 4 vCPUs (AMD EPYC).", "Our DFT code, r²SCAN single point with band energies (16 atoms, 54 k-points, bands at 90 k-points): 44 s on 16 vCPUs (AMD EPYC).", "Our DFT code, r²SCAN single point with band energies (16 atoms, 54 k-points, bands at 4 k-points): 20 s on 4 vCPUs (AMD EPYC).", "Our DFT code, HSE06 single point (16 atoms, 36 k-points): 2.6 min on 32 vCPUs (AMD EPYC).", "Our DFT code, r²SCAN single point with band energies (16 atoms, 54 k-points, bands at 4 k-points): 40 s on 4 vCPUs (AMD EPYC).", "Our DFT code, r²SCAN DFPT Γ-point phonons, permittivity and Born charges with their ground state (16 atoms, 96 k-points, further k-points of its own for the field's response): 5.3 min on 16 vCPUs (AMD EPYC).", "pydefect, finite-size charge corrections, 31 runs: 2 to 3 s each on 4 vCPUs (AMD EPYC), summing to 80 s.", "Its runs, timed or not, include those on the perfect crystal, and the semilocal search for the defect's structures."]}}